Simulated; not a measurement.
{"formula": "Ir2ZnSn2", "space_group": "Immm", "property": "Mössbauer parameters", "of": {"nucleus": "119Sn"}, "method": {"name": "r²SCAN", "program": "dft", "known_error": "In our tests its isomer shifts missed 27 measured ones by 0.12 mm/s on average, and its splittings were typically a quarter off, and too large for tin(II)."}, "notes": ["The parameters are for atoms at rest. Velocities are for the γ ray of 23.87 keV. The splitting has the sign of eQVzz, for the excited level's tabulated quadrupole moment Q of −132 mb (Stone, IAEA, INDC(NDS)-0833, 2021).", "The isomer shift is against CaSnO₃ or SnO₂, from the density at the nucleus by a straight line that is fitted to the measured shifts of 27 sites. How well it ranks similar crystals hasn't been tested.", "Spin–orbit coupling is left out, which can move the gradients at and beside Ir and Sn. In our tests it moved some heavy elements' by next to nothing, and Bi's in Bi₂Se₃ by over half."], "values": {"sites": {"Sn": {"isomer_shift_mm_per_s": 1.57, "quadrupole_splitting_mm_per_s": 0.54, "Vzz_1e21_V_per_m2": -6.5, "asymmetry": 0.12, "Vzz_axis": "along c"}}}, "structure": {"cell": {"a": 4.027, "b": 5.64, "c": 7.785}, "sites": [["Ir", "4g", 0, 0.2638, 0], ["Zn", "2b", 0, 0.5, 0.5], ["Sn", "4i", 0, 0, 0.3001]], "relaxed_in": "r²SCAN", "starting_structure": "a calculated one from the Alexandria database"}, "ground_state": {"method": "r²SCAN", "program": "dft", "energy_above_hull_meV_per_atom": 77, "magnetic_order": "none"}, "notes_on_the_results": {"notes": ["By Löwdin's projections, Sn's valence shell holds 1.46 s and 2.76 p electrons, of which the p orbital along the axis of Vzz holds 0.96 electrons, and the two across it 0.90 each on average. These counts move charge from anions to cations, so they compare only between sites with like neighbours, and to about 0.03 electron. In our tests an imbalance of under 0.2 electron followed the gradient poorly. In a few test crystals an s electron was worth about +3.6 mm/s of shift, and a p electron −0.4."]}, "run_times": {"this_property": ["r²SCAN single point with electric field gradients (5 atoms, 4,800 k-points): 9 s on 16 vCPUs (AMD EPYC).", "r²SCAN single point with electric field gradients (5 atoms, 2,048 k-points): 32 s on 4 vCPUs (Intel Xeon).", "r²SCAN single point (5 atoms, 1,152 k-points): 41 s on 4 vCPUs (Intel Xeon).", "Together these used 7.3 vCPU-minutes."]}}